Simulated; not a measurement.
{"material": "amorphous SiO₂/largely crystalline HfO₂ with an oxide layer of 50% Ba and 50% In", "family": "dipole layers between amorphous silica and largely crystalline hafnia", "design": {"dopant": "In", "codopant": "Ba", "share": 50}, "added_cations_1e14_per_cm2": {"Ba": 3.63, "In": 3.63}, "method": "Learned potentials made this structure. NEP89 quenched the two films, and PET-MAD relaxed them, and then, with every mass set to 25 u, melted the middle of the stack at 5000 K, held it at 3200 K for 4.5 ps, cooled it to 1400 K in 9 ps and then to 100 K, and relaxed it. r²SCAN at 500 eV (PAW, Γ point, dipole correction) then relaxed it for up to 12 steps, towards 0.12 eV/Å. Atoms tagged 0 stayed where the potentials put them, and those tagged 2 moved as one body. The undoped stacks' and crystalline oxides' values were calculated beforehand in the DFT code, with the same PAW files. A threshold shift is the vacuum step of a blank, which is the same stack with a layer of HfO₂, less this stack's.", "check_against_measurements": "This method missed its check: for six elements, differences between mean shifts were 0.32 V off, where 0.25 was allowed and predicting no change gives 0.44. That supports a large change's direction, and not its size. The other quantities are unchecked. No measured shift was compared for Ba. No measured shift was compared for In.", "limits": "There is no silicon channel, gate metal or fixed charge, and the layer was put at the interface by hand. The potentials have no explicit long-range electrostatics. PET-MAD's energies favour large dipoles more than r²SCAN's do, so it probably exaggerates differences between layers. The slab's free faces can set its gap. The melt's height is fixed by an assumed volume for each oxide, which the added thickness mostly repeats.", "note": "This is one small glass. Its step scatters from glass to glass by 0.6 to 1.2 V, depending on the layer, so only the mean of many is a prediction. A state's shares are as the DFT code divides it among the atoms, and another division would give other shares.", "zero_of_the_shifts": "The blank only adds HfO₂ to HfO₂, which should shift nothing, yet its vacuum step lies 0.26 ± 0.05 V from that of the stack with no layer, for an unknown cause. So the zero of these shifts is unsure by about that much, and those from the blank were mostly more negative than the measured ones.", "threshold_shift_of_all_cells_V": {"mean": -0.942, "standard_error": 0.076, "cells": 127, "mean_from_the_stack_with_no_layer": -0.672}, "r2SCAN": {"vacuum_step_hafnia_less_silica_eV": -0.733, "slab_gap_eV": 3.574, "highest_filled_state_shares": {"Si": 0.0, "O": 0.94, "Hf": 0.04, "In": 0.02, "Ba": 0.0}, "lowest_empty_state_shares": {"Si": 0.03, "O": 0.58, "Hf": 0.05, "In": 0.29, "Ba": 0.04}, "threshold_shift_V": -1.359, "largest_force_left_eV_per_angstrom": 0.366, "dopants": {"Ba": {"effective_coordination_number": 5.77, "oxygen_bond_angstrom": 2.747, "share_of_its_oxygens_on_Si": 0.41, "share_of_its_oxygens_on_Hf": 0.64}, "In": {"effective_coordination_number": 4.79, "oxygen_bond_angstrom": 2.105, "share_of_its_oxygens_on_Si": 0.21, "share_of_its_oxygens_on_Hf": 0.84}}, "Si_O_Si_bridges": 45, "oxygens_on_one_Si": 6, "O_O_bonds": 0}, "structure_from_the_learned_potentials": {"cell_angstrom": [10.5, 10.5, 29.0], "elements": "Si O Si Si Si O O O O Si O O Si O O O O O Si O O Si O O Si Si O Si O Si O O O O Si O O Si O Si O O O Si Si O Si Si Si O Si O O O Si O O O O O O O O Si O O O O O Si O O O Hf Hf Hf Hf Hf Hf O Hf O Hf O O O O O Hf Hf O O O O Hf O O O Hf O O O O O Hf O O O O Hf Hf Hf Hf O O O O O O O O Hf O Hf O O O Hf O O O O Hf O O O O Hf O Hf O O Hf O In O In O O O Ba O In O Ba O Ba In O O Ba O", "tags": "111101100011101111100011001001100010010001111001001111000110010000110111121221211111212122211222211112121211212212112211112112211122112222221222111111111111111111", "positions_angstrom": [[9.593, 9.908, 12.919], [8.41, 0.177, 12.117], [8.529, 7.298, 11.91], [2.403, 7.51, 9.383], [8.864, 7.868, 6.204], [1.145, 3.932, 11.893], [2.058, 6.502, 10.661], [5.533, 2.681, 6.542], [7.373, 4.471, 5.902], [2.384, 2.802, 8.757], [2.975, 0.072, 12.263], [9.369, 3.999, 10.163], [5.74, 6.595, 10.877], [10.433, 10.126, 8.432], [4.904, 10.293, 10.501], [10.064, 2.016, 11.61], [8.632, 1.17, 9.611], [3.177, 1.621, 9.535], [7.763, 7.442, 9.216], [9.747, 3.645, 5.253], [7.304, 3.575, 8.346], [9.928, 2.061, 5.633], [6.987, 6.693, 11.988], [0.415, 9.775, 11.965], [4.35, 5.27, 8.662], [6.373, 3.944, 7.052], [2.393, 8.959, 10.201], [0.784, 9.171, 7.42], [3.167, 4.187, 8.542], [2.876, 6.751, 12.094], [2.57, 5.683, 13.266], [6.188, 0.344, 5.523], [8.029, 0.079, 7.368], [1.421, 7.861, 8.106], [0.18, 3.289, 10.811], [2.064, 2.247, 7.294], [4.922, 0.519, 7.875], [5.864, 2.684, 11.565], [10.311, 8.581, 6.283], [8.949, 4.845, 6.034], [3.718, 6.763, 8.741], [2.237, 8.132, 12.714], [8.713, 8.018, 10.431], [8.539, 4.494, 8.889], [4.683, 1.007, 9.432], [1.906, 10.106, 6.737], [2.13, 1.106, 6.16], [8.594, 1.483, 11.194], [5.07, 1.144, 6.375], [5.334, 5.141, 7.393], [4.657, 10.444, 12.13], [8.819, 8.441, 13.102], [5.555, 2.265, 9.993], [7.881, 5.853, 9.388], [7.746, 10.481, 5.762], [3.649, 1.097, 5.577], [9.071, 6.394, 5.529], [5.278, 5.269, 10.015], [5.296, 3.956, 12.291], [9.815, 1.931, 7.262], [0.899, 1.515, 5.162], [5.167, 1.46, 12.477], [9.45, 4.824, 7.591], [9.256, 0.728, 8.201], [8.181, 7.773, 7.689], [7.981, 8.925, 5.323], [4.429, 7.01, 11.741], [7.483, 2.539, 11.647], [8.751, 1.072, 5.045], [1.971, 9.407, 11.723], [6.23, 7.693, 9.722], [0.994, 2.935, 9.49], [1.73, 9.124, 20.203], [7.017, 9.102, 23.525], [5.274, 7.508, 18.418], [8.767, 6.518, 22.427], [5.264, 1.266, 22.424], [3.304, 4.892, 19.898], [5.264, 6.516, 22.428], [6.785, 3.542, 18.469], [7.142, 4.993, 19.843], [4.985, 7.09, 16.398], [8.652, 2.327, 18.506], [3.502, 6.166, 18.34], [1.763, 10.397, 23.895], [8.41, 2.317, 16.398], [0.02, 5.109, 21.947], [3.846, 3.404, 18.73], [0.016, 9.105, 23.526], [1.764, 6.516, 22.431], [0.012, 10.359, 21.942], [7.022, 8.703, 17.985], [9.837, 4.04, 17.913], [3.513, 10.354, 21.94], [0.016, 3.852, 23.528], [7.016, 2.379, 22.136], [1.763, 2.703, 23.952], [8.756, 3.697, 20.14], [0.163, 5.402, 16.572], [1.556, 3.724, 19.707], [1.756, 6.195, 20.367], [8.767, 7.954, 23.953], [7.04, 6.244, 18.287], [5.264, 10.395, 23.897], [8.785, 7.562, 18.345], [0.016, 7.635, 22.136], [1.534, 1.65, 16.11], [9.04, 6.702, 16.437], [8.763, 10.395, 23.901], [3.471, 10.178, 19.777], [8.766, 1.267, 22.426], [3.516, 9.102, 23.524], [0.056, 10.305, 19.735], [1.765, 7.956, 23.955], [5.228, 0.969, 20.313], [1.939, 4.259, 16.993], [7.017, 10.352, 21.94], [3.514, 7.628, 22.139], [5.247, 5.954, 20.201], [8.747, 1.006, 20.24], [5.297, 8.935, 19.913], [7.059, 10.053, 19.765], [0.015, 2.387, 22.133], [1.954, 2.378, 18.102], [8.748, 6.306, 20.195], [7.016, 7.629, 22.137], [8.762, 5.145, 23.898], [3.414, 5.665, 16.359], [8.822, 9.011, 19.852], [0.118, 8.981, 18.028], [5.265, 2.703, 23.95], [3.512, 5.102, 21.945], [10.421, 4.86, 19.833], [3.469, 0.937, 18.064], [7.013, 5.103, 21.942], [3.514, 2.38, 22.137], [5.263, 5.144, 23.9], [3.514, 3.851, 23.528], [8.767, 2.703, 23.954], [1.762, 1.268, 22.422], [1.86, 1.082, 20.178], [5.266, 7.954, 23.951], [7.016, 3.851, 23.526], [1.765, 5.146, 23.907], [0.496, 5.282, 13.263], [5.248, 9.44, 13.191], [10.138, 2.0, 15.451], [10.277, 4.218, 14.893], [4.53, 4.305, 15.574], [0.134, 6.37, 18.444], [3.354, 3.112, 13.601], [0.033, 1.392, 18.358], [1.75, 7.651, 18.774], [9.574, 6.151, 12.211], [7.061, 4.641, 15.977], [3.449, 8.749, 18.171], [6.677, 8.737, 15.01], [5.307, 2.022, 18.502], [9.971, 0.065, 14.356], [7.047, 0.905, 18.27], [1.761, 9.524, 15.898], [1.666, 6.68, 15.939]]}, "structure_after_r2SCAN": {"cell_angstrom": [10.5, 10.5, 29.0], "elements": "Si O Si Si Si O O O O Si O O Si O O O O O Si O O Si O O Si Si O Si O Si O O O O Si O O Si O Si O O O Si Si O Si Si Si O Si O O O Si O O O O O O O O Si O O O O O Si O O O Hf Hf Hf Hf Hf Hf O Hf O Hf O O O O O Hf Hf O O O O Hf O O O Hf O O O O O Hf O O O O Hf Hf Hf Hf O O O O O O O O Hf O Hf O O O Hf O O O O Hf O O O O Hf O Hf O O Hf O In O In O O O Ba O In O Ba O Ba In O O Ba O", "tags": "111101100011101111100011001001100010010001111001001111000110010000110111121221211111212122211222211112121211212212112211112112211122112222221222111111111111111111", "positions_angstrom": [[9.499, 9.763, 12.72], [8.362, 0.015, 11.853], [8.542, 7.226, 11.736], [2.395, 7.474, 9.372], [8.864, 7.868, 6.204], [1.094, 3.962, 11.868], [2.087, 6.453, 10.651], [5.533, 2.681, 6.542], [7.373, 4.471, 5.902], [2.384, 2.802, 8.757], [2.898, 0.044, 12.184], [9.329, 3.934, 10.145], [5.737, 6.534, 10.842], [10.433, 10.126, 8.432], [4.869, 10.272, 10.426], [10.056, 1.965, 11.598], [8.609, 1.253, 9.559], [3.21, 1.657, 9.547], [7.698, 7.431, 9.168], [9.747, 3.645, 5.253], [7.304, 3.575, 8.346], [9.928, 2.061, 5.633], [7.014, 6.591, 11.91], [0.378, 9.642, 11.836], [4.35, 5.27, 8.662], [6.373, 3.944, 7.052], [2.426, 8.914, 10.169], [0.784, 9.171, 7.42], [3.167, 4.187, 8.542], [2.919, 6.682, 12.081], [2.667, 5.588, 13.238], [6.188, 0.344, 5.523], [8.029, 0.079, 7.368], [1.421, 7.861, 8.106], [0.146, 3.273, 10.809], [2.064, 2.247, 7.294], [4.922, 0.519, 7.875], [5.87, 2.63, 11.634], [10.311, 8.581, 6.283], [8.949, 4.845, 6.034], [3.718, 6.763, 8.741], [2.244, 8.069, 12.671], [8.623, 8.081, 10.333], [8.535, 4.486, 8.884], [4.709, 1.032, 9.419], [1.906, 10.106, 6.737], [2.13, 1.106, 6.16], [8.58, 1.448, 11.155], [5.07, 1.144, 6.375], [5.334, 5.141, 7.393], [4.59, 10.392, 12.039], [8.795, 8.298, 12.963], [5.594, 2.254, 10.041], [7.875, 5.848, 9.376], [7.746, 10.481, 5.762], [3.649, 1.097, 5.577], [9.071, 6.394, 5.529], [5.251, 5.194, 10.025], [5.367, 3.878, 12.454], [9.815, 1.931, 7.262], [0.899, 1.515, 5.162], [5.106, 1.385, 12.445], [9.45, 4.824, 7.591], [9.256, 0.728, 8.201], [8.181, 7.773, 7.689], [7.981, 8.925, 5.323], [4.46, 6.958, 11.732], [7.486, 2.456, 11.751], [8.751, 1.072, 5.045], [1.945, 9.329, 11.666], [6.162, 7.631, 9.67], [0.999, 2.904, 9.51], [1.153, 8.948, 19.478], [6.41, 8.889, 22.774], [4.677, 7.264, 17.724], [8.16, 6.305, 21.676], [4.658, 1.053, 21.673], [2.693, 4.724, 19.146], [4.658, 6.303, 21.677], [6.201, 3.315, 17.713], [6.526, 4.762, 19.09], [4.421, 6.854, 15.69], [8.043, 2.111, 17.765], [2.886, 5.997, 17.578], [1.157, 10.184, 23.144], [7.875, 2.108, 15.676], [-0.587, 4.896, 21.196], [3.256, 3.144, 18.139], [-0.591, 8.892, 22.775], [1.158, 6.303, 21.68], [-0.594, 10.146, 21.191], [6.434, 8.497, 17.306], [9.252, 3.81, 17.219], [2.907, 10.141, 21.189], [-0.591, 3.64, 22.777], [6.41, 2.166, 21.385], [1.156, 2.49, 23.201], [8.142, 3.486, 19.41], [-0.495, 5.205, 15.94], [0.952, 3.544, 19.019], [1.149, 6.011, 19.631], [8.16, 7.741, 23.202], [6.444, 6.046, 17.582], [4.658, 10.182, 23.146], [8.187, 7.342, 17.711], [-0.59, 7.422, 21.385], [1.18, 1.644, 15.43], [8.401, 6.514, 15.758], [8.157, 10.182, 23.15], [2.905, 9.977, 19.046], [8.16, 1.054, 21.675], [2.909, 8.889, 22.774], [-0.532, 10.102, 18.975], [1.159, 7.743, 23.204], [4.647, 0.784, 19.535], [1.344, 4.18, 16.362], [6.411, 10.139, 21.19], [2.908, 7.416, 21.388], [4.632, 5.753, 19.445], [8.152, 0.799, 19.474], [4.698, 8.721, 19.197], [6.453, 9.854, 19.021], [-0.592, 2.174, 21.382], [1.411, 2.207, 17.454], [8.134, 6.085, 19.478], [6.41, 7.416, 21.386], [8.156, 4.932, 23.147], [2.884, 5.47, 15.566], [8.226, 8.812, 19.151], [-0.46, 8.779, 17.336], [4.659, 2.49, 23.199], [2.905, 4.889, 21.194], [9.81, 4.642, 19.125], [2.901, 0.706, 17.296], [6.406, 4.89, 21.191], [2.908, 2.167, 21.386], [4.657, 4.931, 23.149], [2.907, 3.638, 22.777], [8.16, 2.49, 23.203], [1.156, 1.055, 21.672], [1.283, 0.901, 19.399], [4.659, 7.741, 23.2], [6.409, 3.638, 22.775], [1.159, 4.933, 23.156], [0.433, 5.414, 13.171], [5.116, 9.32, 13.028], [9.721, 1.944, 14.915], [9.671, 4.057, 14.28], [3.992, 3.903, 15.298], [-0.483, 6.186, 17.767], [2.959, 2.756, 13.314], [-0.536, 1.189, 17.575], [1.151, 7.463, 18.065], [9.7, 6.161, 11.799], [6.527, 4.295, 14.954], [2.869, 8.549, 17.455], [6.557, 8.339, 14.694], [4.725, 1.818, 17.662], [9.785, -0.043, 14.122], [6.462, 0.68, 17.498], [1.536, 9.504, 15.341], [0.958, 6.42, 15.03]]}, "run_times": ["melt and quench of 2 cells with the learned potential PET-MAD, 64 runs (162 atoms): 2,210 to 11,181 s each on 4 vCPUs (AMD EPYC, Intel Xeon).", "r²SCAN relaxation, 127 runs (162 atoms): 112 to 1,257 s each on 16 vCPUs (AMD EPYC, Intel Xeon).", "HSE06 single point, 4 runs (162 atoms): 539 to 985 s each on 16 vCPUs (AMD EPYC, Intel Xeon)."]}